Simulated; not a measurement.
{"formula": "YMnRuP2", "space_group": "I-4m2", "property": "electric field gradients and quadrupole couplings", "method": {"name": "r²SCAN", "program": "dft", "known_error": "In our tests on 74 crystals, none a known magnet or with a U, 83 quadrupole couplings lay typically 10% from the measured ones, but small ones can be far off, and in four salts with nearly degenerate d orbitals Fe's Mössbauer splittings were mostly 1.6 to 3 times too large."}, "notes": ["The gradients are for atoms at rest. Vzz is the tensor's principal value of largest size. A coupling is the size of eQVzz/h, for the isotope's tabulated quadrupole moment Q (Stone, IAEA, INDC(NDS)-0833, 2021).", "The gradients are those of the magnetic state, whose order, uneven filling of the orbitals or slight distortion can give a site a gradient or an asymmetry that the structure's symmetry forbids. Where it makes a site's atoms differ, the largest is given. An NQR line leaves out the hyperfine field of that order, which would split it.", "The remaining notes are on the crystal's structure and ground state.", "r²SCAN can give a metal moments that are too large, or that the real one lacks, and can choose the wrong order."], "caution": "Some of these results are doubtful; see the notes after them.", "structure": {"cell": {"a": 3.915, "c": 10.042}, "sites": [["Y", "2a", 0, 0, 0], ["Mn", "2c", 0, 0.5, 0.25], ["Ru", "2d", 0, 0.5, 0.75], ["P", "4e", 0, 0, 0.3838]], "relaxed_in": "r²SCAN", "starting_structure": "a calculated one from the Alexandria database"}, "values": {"sites": {"Y": {"Vzz_1e21_V_per_m2": -3.69, "asymmetry": 0.08}, "Mn": {"Vzz_1e21_V_per_m2": -0.68, "asymmetry": 0.22, "Vzz_axis": "at 27° to its shortest bond (to P)", "isotope": "55Mn", "quadrupole_coupling_size_MHz": 5.41, "highest_NQR_line_MHz": 1.61}, "Ru": {"Vzz_1e21_V_per_m2": 3.63, "asymmetry": 0.11, "isotope": "101Ru", "quadrupole_coupling_size_MHz": 40.3, "highest_NQR_line_MHz": 12.1}, "P": {"Vzz_1e21_V_per_m2": 5.72, "asymmetry": 0.27}}}, "ground_state": {"method": "r²SCAN", "program": "dft", "energy_above_hull_meV_per_atom": 146, "magnetic_order": "antiferromagnetic"}, "notes_on_the_results": {"notes": ["By Löwdin's projections, Mn's d orbitals hold 5.79 electrons, and dxy + dx²−y² − (dxz + dyz)/2 − dz² is +0.04, with z along the axis of Vzz. These counts move charge from anions to cations, so they compare only between sites with like neighbours, and to about 0.03 electron. A positive imbalance makes Vzz more positive, but uneven p orbitals, which aren't counted, often outweigh it.", "At Y, Ru and P, a coarser mesh of k-points may change the gradient by up to a quarter, or by 0.04 × 10²¹ V/m² where it is small.", "The remaining notes are on the crystal's structure and ground state.", "In its magnetic order, a distortion strains the crystal by up to 0.3% and shifts atoms by up to 0.04 Å, which is averaged out in the structure that is given."]}, "run_times": {"this_property": ["r²SCAN single point with electric field gradients, 2 runs (10 atoms, spin-polarised): 2.2 min (1,280 k-points) and 2.4 min (3,240 k-points) on 16 vCPUs (AMD EPYC).", "r²SCAN single point (10 atoms, 750 k-points, spin-polarised): 48 s on 16 vCPUs (AMD EPYC).", "Together these used 86 vCPU-minutes."]}}